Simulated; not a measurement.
{"series": "A molecule breaks one of a surface atom's bonds (the proton's relay: none; the surface: 4H-SiC(0001), with one OH on each top Si atom; the site: 1; the bond: to *C (a back bond); the atom's end groups: (OH); the atom's bonds to the solid: 3)", "what_changes": "the etchant", "about": "These values are gathered from the members' own records, and the series may have further members that aren't given here. A pair of members is compared in the methods that have both. The methods disagree on it if two put it in opposite orders, each by more than any stated margin, and it's otherwise too close to tell if one is within that margin. Signs are counted likewise. A percentage is null where the mean size is within the margin. Agreement between methods doesn't show that they're right.", "quantities": [{"quantity": "the barrier from the lowest earlier minimum on the surface to the saddle, in eV", "methods_and_checks": [{"for": ["HBr", "HF"], "about": "Plane-wave PAW DFT on slabs in VASP 6.6.1, with no zero-point terms. A learned potential proposed the structures, r²SCAN+rVV10 converged them, and any other method is a single point on those. Where 17 saddles from the same search were set against experiments, mostly for small molecules on silicon and metals, r²SCAN+rVV10's energy from the gas was off by 0.38 eV on average (70% of their mean size), and too low in 16. Against seven measured activation energies of eliminations from silanes, halodisilanes and germanes in the gas, r²SCAN+rVV10 with zero-point terms was off by 0.18 eV on average (8%), and missed our mark on the changes between like reactions (0.28 eV off, or about 100% of their mean size). On those molecules ωB97M-V (7%) and CCSD(T) (5%) met our marks. The highest step of one atom's removal didn't predict the measured activation energies of eight whole etches of Si and SiO₂, and missed our mark. Three of those, all by halogens or their atoms, had a stage for which no path to a stable product was found, and the other five were off by 0.8 eV on average (about 80%). These checks, and any counts of repeated searches, are from calculations in our DFT code, another code. The quickest 26 of 28 steps that were searched afresh in both codes had the same sort of outcome, though in one a search found only a part of the path. Their r²SCAN+rVV10 barriers and other energies differed by a mean 0.018 eV (under 2%), and by at most 0.05 eV but for two reaction energies (0.13 and 0.28 eV), whose searches probably found different products. The other 2 weren't compared. RPBE has no dispersion term, so can put a state that dispersion binds, as it does a large adsorbed molecule, far too high. The methods' agreement is therefore also counted without it."}, {"for": ["HCl", "H₂O"], "about": "Plane-wave PAW DFT on slabs in VASP 6.6.1, with no zero-point terms. A learned potential proposed the structures, r²SCAN+rVV10 converged them, and any other method is a single point on those. Where 17 saddles from the same search were set against experiments, mostly for small molecules on silicon and metals, r²SCAN+rVV10's energy from the gas was off by 0.38 eV on average (70% of their mean size), and too low in 16. Against seven measured activation energies of eliminations from silanes, halodisilanes and germanes in the gas, r²SCAN+rVV10 with zero-point terms was off by 0.18 eV on average (8%), and missed our mark on the changes between like reactions (0.28 eV off, or about 100% of their mean size). On those molecules ωB97M-V (7%) and CCSD(T) (5%) met our marks. The highest step of one atom's removal didn't predict the measured activation energies of eight whole etches of Si and SiO₂, and missed our mark. Three of those, all by halogens or their atoms, had a stage for which no path to a stable product was found, and the other five were off by 0.8 eV on average (about 80%). These checks, and any counts of repeated searches, are from calculations in our DFT code, another code. The quickest 26 of 28 steps that were searched afresh in both codes had the same sort of outcome, though in one a search found only a part of the path. Their r²SCAN+rVV10 barriers and other energies differed by a mean 0.018 eV (under 2%), and by at most 0.05 eV but for two reaction energies (0.13 and 0.28 eV), whose searches probably found different products. The other 2 weren't compared. RPBE has no dispersion term, so can put a state that dispersion binds, as it does a large adsorbed molecule, far too high. The methods' agreement is therefore also counted without it. A value “on a cluster” is a hybrid's on the slab, corrected to the named method on a cluster that is cut from it, and so isn't independent of that hybrid's."}], "members": [{"member": "HBr", "note": "Its own record lists a doubt.", "r²SCAN+rVV10": 3.71, "HSE06-D3(BJ)": 3.8, "rev-vdW-DF2": 3.63, "RPBE": 4.23}, {"member": "HCl", "note": "Its own record lists a doubt.", "r²SCAN+rVV10": 3.76, "HSE06-D3(BJ)": 3.9, "rev-vdW-DF2": 3.69, "RPBE": 4.26, "ωB97M-V on a cluster": 4.0}, {"member": "HF", "note": "Its own record lists a doubt. A proton is held on the way by the surface's own O, so the surface helps this path as a base or a relay would. The proton goes by way of an OH on the reacting atom itself. ", "r²SCAN+rVV10": 3.0, "HSE06-D3(BJ)": 3.13, "rev-vdW-DF2": 3.08, "RPBE": 3.58}, {"member": "H₂O", "note": "Its own record lists a doubt. Its path starts after some of the surface's atoms have changed their bonds, whose barrier wasn't calculated.", "r²SCAN+rVV10": 3.44, "HSE06-D3(BJ)": 3.45, "rev-vdW-DF2": 3.45, "RPBE": 4.04, "ωB97M-V on a cluster": 3.53}], "agreement": {"margin": 0.03, "all methods but RPBE and ωB97M-V on a cluster": {"on_each_member's_sign": {"agree": 4, "disagree": 0}, "on_each_pair's_order": {"agree": 6, "disagree": 0}}, "all methods": {"on_each_member's_sign": {"agree": 4, "disagree": 0}, "on_each_pair's_order": {"agree": 5, "disagree": 0, "too_close_to_tell": 1}}, "HSE06-D3(BJ) against r²SCAN+rVV10": {"on_each_member's_sign": {"agree": 4, "disagree": 0}, "on_each_pair's_order": {"agree": 6, "disagree": 0}, "mean_difference": 0.0925, "mean_absolute_difference_as_percent_of_the_mean_size": 2.7, "mean_absolute_difference_in_changes_between_members_as_percent_of_their_mean_size": 16.9}, "rev-vdW-DF2 against r²SCAN+rVV10": {"on_each_member's_sign": {"agree": 4, "disagree": 0}, "on_each_pair's_order": {"agree": 6, "disagree": 0}, "mean_difference": -0.015, "mean_absolute_difference_as_percent_of_the_mean_size": 1.7, "mean_absolute_difference_in_changes_between_members_as_percent_of_their_mean_size": 22.0}, "RPBE against r²SCAN+rVV10": {"on_each_member's_sign": {"agree": 4, "disagree": 0}, "on_each_pair's_order": {"agree": 5, "disagree": 0, "too_close_to_tell": 1}, "mean_difference": 0.55, "mean_absolute_difference_as_percent_of_the_mean_size": 15.8, "mean_absolute_difference_in_changes_between_members_as_percent_of_their_mean_size": 14.1}, "ωB97M-V on a cluster against r²SCAN+rVV10": {"on_each_member's_sign": {"agree": 2, "disagree": 0}, "on_each_pair's_order": {"agree": 1, "disagree": 0}, "mean_difference": 0.165, "mean_absolute_difference_as_percent_of_the_mean_size": 4.6, "mean_absolute_difference_in_changes_between_members_as_percent_of_their_mean_size": 46.9}}}, {"quantity": "the largest rise on the whole way from the reactants to the products, any desorption included, in eV", "methods_and_checks": [{"for": ["HBr", "HF"], "about": "Plane-wave PAW DFT on slabs in VASP 6.6.1, with no zero-point terms. A learned potential proposed the structures, r²SCAN+rVV10 converged them, and any other method is a single point on those. Where 17 saddles from the same search were set against experiments, mostly for small molecules on silicon and metals, r²SCAN+rVV10's energy from the gas was off by 0.38 eV on average (70% of their mean size), and too low in 16. Against seven measured activation energies of eliminations from silanes, halodisilanes and germanes in the gas, r²SCAN+rVV10 with zero-point terms was off by 0.18 eV on average (8%), and missed our mark on the changes between like reactions (0.28 eV off, or about 100% of their mean size). On those molecules ωB97M-V (7%) and CCSD(T) (5%) met our marks. The highest step of one atom's removal didn't predict the measured activation energies of eight whole etches of Si and SiO₂, and missed our mark. Three of those, all by halogens or their atoms, had a stage for which no path to a stable product was found, and the other five were off by 0.8 eV on average (about 80%). These checks, and any counts of repeated searches, are from calculations in our DFT code, another code. The quickest 26 of 28 steps that were searched afresh in both codes had the same sort of outcome, though in one a search found only a part of the path. Their r²SCAN+rVV10 barriers and other energies differed by a mean 0.018 eV (under 2%), and by at most 0.05 eV but for two reaction energies (0.13 and 0.28 eV), whose searches probably found different products. The other 2 weren't compared. RPBE has no dispersion term, so can put a state that dispersion binds, as it does a large adsorbed molecule, far too high. The methods' agreement is therefore also counted without it."}, {"for": ["HCl", "H₂O"], "about": "Plane-wave PAW DFT on slabs in VASP 6.6.1, with no zero-point terms. A learned potential proposed the structures, r²SCAN+rVV10 converged them, and any other method is a single point on those. Where 17 saddles from the same search were set against experiments, mostly for small molecules on silicon and metals, r²SCAN+rVV10's energy from the gas was off by 0.38 eV on average (70% of their mean size), and too low in 16. Against seven measured activation energies of eliminations from silanes, halodisilanes and germanes in the gas, r²SCAN+rVV10 with zero-point terms was off by 0.18 eV on average (8%), and missed our mark on the changes between like reactions (0.28 eV off, or about 100% of their mean size). On those molecules ωB97M-V (7%) and CCSD(T) (5%) met our marks. The highest step of one atom's removal didn't predict the measured activation energies of eight whole etches of Si and SiO₂, and missed our mark. Three of those, all by halogens or their atoms, had a stage for which no path to a stable product was found, and the other five were off by 0.8 eV on average (about 80%). These checks, and any counts of repeated searches, are from calculations in our DFT code, another code. The quickest 26 of 28 steps that were searched afresh in both codes had the same sort of outcome, though in one a search found only a part of the path. Their r²SCAN+rVV10 barriers and other energies differed by a mean 0.018 eV (under 2%), and by at most 0.05 eV but for two reaction energies (0.13 and 0.28 eV), whose searches probably found different products. The other 2 weren't compared. RPBE has no dispersion term, so can put a state that dispersion binds, as it does a large adsorbed molecule, far too high. The methods' agreement is therefore also counted without it. A value “on a cluster” is a hybrid's on the slab, corrected to the named method on a cluster that is cut from it, and so isn't independent of that hybrid's."}], "members": [{"member": "HBr", "note": "Its own record lists a doubt.", "r²SCAN+rVV10": 3.71, "HSE06-D3(BJ)": 3.8, "rev-vdW-DF2": 3.63, "RPBE": 4.27}, {"member": "HCl", "note": "Its own record lists a doubt.", "r²SCAN+rVV10": 3.76, "HSE06-D3(BJ)": 3.9, "rev-vdW-DF2": 3.69, "RPBE": 4.26, "ωB97M-V on a cluster": 4.0}, {"member": "HF", "note": "Its own record lists a doubt. A proton is held on the way by the surface's own O, so the surface helps this path as a base or a relay would. The proton goes by way of an OH on the reacting atom itself. ", "r²SCAN+rVV10": 3.0, "HSE06-D3(BJ)": 3.13, "rev-vdW-DF2": 3.08, "RPBE": 3.58}, {"member": "H₂O", "note": "Its own record lists a doubt. Its path starts after some of the surface's atoms have changed their bonds, whose barrier wasn't calculated.", "r²SCAN+rVV10": 3.44, "HSE06-D3(BJ)": 3.45, "rev-vdW-DF2": 3.45, "RPBE": 4.04, "ωB97M-V on a cluster": 3.53}], "agreement": {"margin": 0.03, "all methods but RPBE and ωB97M-V on a cluster": {"on_each_member's_sign": {"agree": 4, "disagree": 0}, "on_each_pair's_order": {"agree": 6, "disagree": 0}}, "all methods": {"on_each_member's_sign": {"agree": 4, "disagree": 0}, "on_each_pair's_order": {"agree": 5, "disagree": 0, "too_close_to_tell": 1}}, "HSE06-D3(BJ) against r²SCAN+rVV10": {"on_each_member's_sign": {"agree": 4, "disagree": 0}, "on_each_pair's_order": {"agree": 6, "disagree": 0}, "mean_difference": 0.0925, "mean_absolute_difference_as_percent_of_the_mean_size": 2.7, "mean_absolute_difference_in_changes_between_members_as_percent_of_their_mean_size": 16.9}, "rev-vdW-DF2 against r²SCAN+rVV10": {"on_each_member's_sign": {"agree": 4, "disagree": 0}, "on_each_pair's_order": {"agree": 6, "disagree": 0}, "mean_difference": -0.015, "mean_absolute_difference_as_percent_of_the_mean_size": 1.7, "mean_absolute_difference_in_changes_between_members_as_percent_of_their_mean_size": 22.0}, "RPBE against r²SCAN+rVV10": {"on_each_member's_sign": {"agree": 4, "disagree": 0}, "on_each_pair's_order": {"agree": 5, "disagree": 0, "too_close_to_tell": 1}, "mean_difference": 0.56, "mean_absolute_difference_as_percent_of_the_mean_size": 16.1, "mean_absolute_difference_in_changes_between_members_as_percent_of_their_mean_size": 12.5}, "ωB97M-V on a cluster against r²SCAN+rVV10": {"on_each_member's_sign": {"agree": 2, "disagree": 0}, "on_each_pair's_order": {"agree": 1, "disagree": 0}, "mean_difference": 0.165, "mean_absolute_difference_as_percent_of_the_mean_size": 4.6, "mean_absolute_difference_in_changes_between_members_as_percent_of_their_mean_size": 46.9}}}, {"quantity": "the saddle's energy from the gas, in eV", "methods_and_checks": [{"for": ["HBr", "HF"], "about": "Plane-wave PAW DFT on slabs in VASP 6.6.1, with no zero-point terms. A learned potential proposed the structures, r²SCAN+rVV10 converged them, and any other method is a single point on those. Where 17 saddles from the same search were set against experiments, mostly for small molecules on silicon and metals, r²SCAN+rVV10's energy from the gas was off by 0.38 eV on average (70% of their mean size), and too low in 16. Against seven measured activation energies of eliminations from silanes, halodisilanes and germanes in the gas, r²SCAN+rVV10 with zero-point terms was off by 0.18 eV on average (8%), and missed our mark on the changes between like reactions (0.28 eV off, or about 100% of their mean size). On those molecules ωB97M-V (7%) and CCSD(T) (5%) met our marks. The highest step of one atom's removal didn't predict the measured activation energies of eight whole etches of Si and SiO₂, and missed our mark. Three of those, all by halogens or their atoms, had a stage for which no path to a stable product was found, and the other five were off by 0.8 eV on average (about 80%). These checks, and any counts of repeated searches, are from calculations in our DFT code, another code. The quickest 26 of 28 steps that were searched afresh in both codes had the same sort of outcome, though in one a search found only a part of the path. Their r²SCAN+rVV10 barriers and other energies differed by a mean 0.018 eV (under 2%), and by at most 0.05 eV but for two reaction energies (0.13 and 0.28 eV), whose searches probably found different products. The other 2 weren't compared. RPBE has no dispersion term, so can put a state that dispersion binds, as it does a large adsorbed molecule, far too high. The methods' agreement is therefore also counted without it."}, {"for": ["HCl", "H₂O"], "about": "Plane-wave PAW DFT on slabs in VASP 6.6.1, with no zero-point terms. A learned potential proposed the structures, r²SCAN+rVV10 converged them, and any other method is a single point on those. Where 17 saddles from the same search were set against experiments, mostly for small molecules on silicon and metals, r²SCAN+rVV10's energy from the gas was off by 0.38 eV on average (70% of their mean size), and too low in 16. Against seven measured activation energies of eliminations from silanes, halodisilanes and germanes in the gas, r²SCAN+rVV10 with zero-point terms was off by 0.18 eV on average (8%), and missed our mark on the changes between like reactions (0.28 eV off, or about 100% of their mean size). On those molecules ωB97M-V (7%) and CCSD(T) (5%) met our marks. The highest step of one atom's removal didn't predict the measured activation energies of eight whole etches of Si and SiO₂, and missed our mark. Three of those, all by halogens or their atoms, had a stage for which no path to a stable product was found, and the other five were off by 0.8 eV on average (about 80%). These checks, and any counts of repeated searches, are from calculations in our DFT code, another code. The quickest 26 of 28 steps that were searched afresh in both codes had the same sort of outcome, though in one a search found only a part of the path. Their r²SCAN+rVV10 barriers and other energies differed by a mean 0.018 eV (under 2%), and by at most 0.05 eV but for two reaction energies (0.13 and 0.28 eV), whose searches probably found different products. The other 2 weren't compared. RPBE has no dispersion term, so can put a state that dispersion binds, as it does a large adsorbed molecule, far too high. The methods' agreement is therefore also counted without it. A value “on a cluster” is a hybrid's on the slab, corrected to the named method on a cluster that is cut from it, and so isn't independent of that hybrid's."}], "members": [{"member": "HBr", "note": "Its own record lists a doubt.", "r²SCAN+rVV10": 3.39, "HSE06-D3(BJ)": 3.47, "rev-vdW-DF2": 3.35, "RPBE": 4.27}, {"member": "HCl", "note": "Its own record lists a doubt.", "r²SCAN+rVV10": 3.41, "HSE06-D3(BJ)": 3.57, "rev-vdW-DF2": 3.39, "RPBE": 4.28, "ωB97M-V on a cluster": 3.69}, {"member": "HF", "note": "Its own record lists a doubt. A proton is held on the way by the surface's own O, so the surface helps this path as a base or a relay would. The proton goes by way of an OH on the reacting atom itself. ", "r²SCAN+rVV10": 2.46, "HSE06-D3(BJ)": 2.65, "rev-vdW-DF2": 2.58, "RPBE": 3.4}, {"member": "H₂O", "note": "Its own record lists a doubt. Its path starts after some of the surface's atoms have changed their bonds, whose barrier wasn't calculated.", "r²SCAN+rVV10": 2.95, "HSE06-D3(BJ)": 3.01, "rev-vdW-DF2": 3.01, "RPBE": 3.99, "ωB97M-V on a cluster": 3.13}], "agreement": {"margin": 0.03, "all methods but RPBE and ωB97M-V on a cluster": {"on_each_member's_sign": {"agree": 4, "disagree": 0}, "on_each_pair's_order": {"agree": 5, "disagree": 0, "too_close_to_tell": 1}}, "all methods": {"on_each_member's_sign": {"agree": 4, "disagree": 0}, "on_each_pair's_order": {"agree": 5, "disagree": 0, "too_close_to_tell": 1}}, "HSE06-D3(BJ) against r²SCAN+rVV10": {"on_each_member's_sign": {"agree": 4, "disagree": 0}, "on_each_pair's_order": {"agree": 5, "disagree": 0, "too_close_to_tell": 1}, "mean_difference": 0.122, "mean_absolute_difference_as_percent_of_the_mean_size": 4.0, "mean_absolute_difference_in_changes_between_members_as_percent_of_their_mean_size": 14.3}, "rev-vdW-DF2 against r²SCAN+rVV10": {"on_each_member's_sign": {"agree": 4, "disagree": 0}, "on_each_pair's_order": {"agree": 5, "disagree": 0, "too_close_to_tell": 1}, "mean_difference": 0.03, "mean_absolute_difference_as_percent_of_the_mean_size": 2.0, "mean_absolute_difference_in_changes_between_members_as_percent_of_their_mean_size": 17.0}, "RPBE against r²SCAN+rVV10": {"on_each_member's_sign": {"agree": 4, "disagree": 0}, "on_each_pair's_order": {"agree": 5, "disagree": 0, "too_close_to_tell": 1}, "mean_difference": 0.932, "mean_absolute_difference_as_percent_of_the_mean_size": 30.5, "mean_absolute_difference_in_changes_between_members_as_percent_of_their_mean_size": 17.3}, "ωB97M-V on a cluster against r²SCAN+rVV10": {"on_each_member's_sign": {"agree": 2, "disagree": 0}, "on_each_pair's_order": {"agree": 1, "disagree": 0}, "mean_difference": 0.23, "mean_absolute_difference_as_percent_of_the_mean_size": 7.2, "mean_absolute_difference_in_changes_between_members_as_percent_of_their_mean_size": 21.7}}}, {"quantity": "the adsorption energy, in eV", "methods_and_checks": [{"for": ["HBr", "HF"], "about": "Plane-wave PAW DFT on slabs in VASP 6.6.1, with no zero-point terms. A learned potential proposed the structures, r²SCAN+rVV10 converged them, and any other method is a single point on those. Where 17 saddles from the same search were set against experiments, mostly for small molecules on silicon and metals, r²SCAN+rVV10's energy from the gas was off by 0.38 eV on average (70% of their mean size), and too low in 16. Against seven measured activation energies of eliminations from silanes, halodisilanes and germanes in the gas, r²SCAN+rVV10 with zero-point terms was off by 0.18 eV on average (8%), and missed our mark on the changes between like reactions (0.28 eV off, or about 100% of their mean size). On those molecules ωB97M-V (7%) and CCSD(T) (5%) met our marks. The highest step of one atom's removal didn't predict the measured activation energies of eight whole etches of Si and SiO₂, and missed our mark. Three of those, all by halogens or their atoms, had a stage for which no path to a stable product was found, and the other five were off by 0.8 eV on average (about 80%). These checks, and any counts of repeated searches, are from calculations in our DFT code, another code. The quickest 26 of 28 steps that were searched afresh in both codes had the same sort of outcome, though in one a search found only a part of the path. Their r²SCAN+rVV10 barriers and other energies differed by a mean 0.018 eV (under 2%), and by at most 0.05 eV but for two reaction energies (0.13 and 0.28 eV), whose searches probably found different products. The other 2 weren't compared. RPBE has no dispersion term, so can put a state that dispersion binds, as it does a large adsorbed molecule, far too high. The methods' agreement is therefore also counted without it."}, {"for": ["HCl", "H₂O"], "about": "Plane-wave PAW DFT on slabs in VASP 6.6.1, with no zero-point terms. A learned potential proposed the structures, r²SCAN+rVV10 converged them, and any other method is a single point on those. Where 17 saddles from the same search were set against experiments, mostly for small molecules on silicon and metals, r²SCAN+rVV10's energy from the gas was off by 0.38 eV on average (70% of their mean size), and too low in 16. Against seven measured activation energies of eliminations from silanes, halodisilanes and germanes in the gas, r²SCAN+rVV10 with zero-point terms was off by 0.18 eV on average (8%), and missed our mark on the changes between like reactions (0.28 eV off, or about 100% of their mean size). On those molecules ωB97M-V (7%) and CCSD(T) (5%) met our marks. The highest step of one atom's removal didn't predict the measured activation energies of eight whole etches of Si and SiO₂, and missed our mark. Three of those, all by halogens or their atoms, had a stage for which no path to a stable product was found, and the other five were off by 0.8 eV on average (about 80%). These checks, and any counts of repeated searches, are from calculations in our DFT code, another code. The quickest 26 of 28 steps that were searched afresh in both codes had the same sort of outcome, though in one a search found only a part of the path. Their r²SCAN+rVV10 barriers and other energies differed by a mean 0.018 eV (under 2%), and by at most 0.05 eV but for two reaction energies (0.13 and 0.28 eV), whose searches probably found different products. The other 2 weren't compared. RPBE has no dispersion term, so can put a state that dispersion binds, as it does a large adsorbed molecule, far too high. The methods' agreement is therefore also counted without it. A value “on a cluster” is a hybrid's on the slab, corrected to the named method on a cluster that is cut from it, and so isn't independent of that hybrid's."}], "members": [{"member": "HBr", "note": "Its own record lists a doubt.", "r²SCAN+rVV10": -0.32, "HSE06-D3(BJ)": -0.33, "rev-vdW-DF2": -0.28, "RPBE": 0.05}, {"member": "HCl", "note": "Its own record lists a doubt.", "r²SCAN+rVV10": -0.34, "HSE06-D3(BJ)": -0.33, "rev-vdW-DF2": -0.3, "RPBE": 0.01, "ωB97M-V on a cluster": -0.31}, {"member": "HF", "note": "Its own record lists a doubt.", "r²SCAN+rVV10": -0.54, "HSE06-D3(BJ)": -0.48, "rev-vdW-DF2": -0.5, "RPBE": -0.18}, {"member": "H₂O", "note": "Its own record lists a doubt. Its path starts after some of the surface's atoms have changed their bonds, whose barrier wasn't calculated.", "r²SCAN+rVV10": -0.49, "HSE06-D3(BJ)": -0.44, "rev-vdW-DF2": -0.44, "RPBE": -0.05, "ωB97M-V on a cluster": -0.41}], "agreement": {"margin": 0.03, "all methods but RPBE and ωB97M-V on a cluster": {"on_each_member's_sign": {"agree": 4, "disagree": 0}, "on_each_pair's_order": {"agree": 5, "disagree": 0, "too_close_to_tell": 1}}, "all methods": {"on_each_member's_sign": {"agree": 2, "disagree": 1, "too_close_to_tell": 1}, "on_each_pair's_order": {"agree": 5, "disagree": 0, "too_close_to_tell": 1}}, "HSE06-D3(BJ) against r²SCAN+rVV10": {"on_each_member's_sign": {"agree": 4, "disagree": 0}, "on_each_pair's_order": {"agree": 5, "disagree": 0, "too_close_to_tell": 1}, "mean_difference": 0.0275, "mean_absolute_difference_as_percent_of_the_mean_size": 7.7, "mean_absolute_difference_in_changes_between_members_as_percent_of_their_mean_size": 30.9}, "rev-vdW-DF2 against r²SCAN+rVV10": {"on_each_member's_sign": {"agree": 4, "disagree": 0}, "on_each_pair's_order": {"agree": 5, "disagree": 0, "too_close_to_tell": 1}, "mean_difference": 0.0425, "mean_absolute_difference_as_percent_of_the_mean_size": 10.1, "mean_absolute_difference_in_changes_between_members_as_percent_of_their_mean_size": 3.7}, "RPBE against r²SCAN+rVV10": {"on_each_member's_sign": {"agree": 2, "disagree": 1, "too_close_to_tell": 1}, "on_each_pair's_order": {"agree": 5, "disagree": 0, "too_close_to_tell": 1}, "mean_difference": 0.38, "mean_absolute_difference_as_percent_of_the_mean_size": 89.9, "mean_absolute_difference_in_changes_between_members_as_percent_of_their_mean_size": 34.6}, "ωB97M-V on a cluster against r²SCAN+rVV10": {"on_each_member's_sign": {"agree": 2, "disagree": 0}, "on_each_pair's_order": {"agree": 1, "disagree": 0}, "mean_difference": 0.055, "mean_absolute_difference_as_percent_of_the_mean_size": 13.3, "mean_absolute_difference_in_changes_between_members_as_percent_of_their_mean_size": 33.3}}}, {"quantity": "the reaction energy, in eV", "methods_and_checks": [{"for": ["HBr", "HF"], "about": "Plane-wave PAW DFT on slabs in VASP 6.6.1, with no zero-point terms. A learned potential proposed the structures, r²SCAN+rVV10 converged them, and any other method is a single point on those. Where 17 saddles from the same search were set against experiments, mostly for small molecules on silicon and metals, r²SCAN+rVV10's energy from the gas was off by 0.38 eV on average (70% of their mean size), and too low in 16. Against seven measured activation energies of eliminations from silanes, halodisilanes and germanes in the gas, r²SCAN+rVV10 with zero-point terms was off by 0.18 eV on average (8%), and missed our mark on the changes between like reactions (0.28 eV off, or about 100% of their mean size). On those molecules ωB97M-V (7%) and CCSD(T) (5%) met our marks. The highest step of one atom's removal didn't predict the measured activation energies of eight whole etches of Si and SiO₂, and missed our mark. Three of those, all by halogens or their atoms, had a stage for which no path to a stable product was found, and the other five were off by 0.8 eV on average (about 80%). These checks, and any counts of repeated searches, are from calculations in our DFT code, another code. The quickest 26 of 28 steps that were searched afresh in both codes had the same sort of outcome, though in one a search found only a part of the path. Their r²SCAN+rVV10 barriers and other energies differed by a mean 0.018 eV (under 2%), and by at most 0.05 eV but for two reaction energies (0.13 and 0.28 eV), whose searches probably found different products. The other 2 weren't compared. RPBE has no dispersion term, so can put a state that dispersion binds, as it does a large adsorbed molecule, far too high. The methods' agreement is therefore also counted without it."}, {"for": ["HCl", "H₂O"], "about": "Plane-wave PAW DFT on slabs in VASP 6.6.1, with no zero-point terms. A learned potential proposed the structures, r²SCAN+rVV10 converged them, and any other method is a single point on those. Where 17 saddles from the same search were set against experiments, mostly for small molecules on silicon and metals, r²SCAN+rVV10's energy from the gas was off by 0.38 eV on average (70% of their mean size), and too low in 16. Against seven measured activation energies of eliminations from silanes, halodisilanes and germanes in the gas, r²SCAN+rVV10 with zero-point terms was off by 0.18 eV on average (8%), and missed our mark on the changes between like reactions (0.28 eV off, or about 100% of their mean size). On those molecules ωB97M-V (7%) and CCSD(T) (5%) met our marks. The highest step of one atom's removal didn't predict the measured activation energies of eight whole etches of Si and SiO₂, and missed our mark. Three of those, all by halogens or their atoms, had a stage for which no path to a stable product was found, and the other five were off by 0.8 eV on average (about 80%). These checks, and any counts of repeated searches, are from calculations in our DFT code, another code. The quickest 26 of 28 steps that were searched afresh in both codes had the same sort of outcome, though in one a search found only a part of the path. Their r²SCAN+rVV10 barriers and other energies differed by a mean 0.018 eV (under 2%), and by at most 0.05 eV but for two reaction energies (0.13 and 0.28 eV), whose searches probably found different products. The other 2 weren't compared. RPBE has no dispersion term, so can put a state that dispersion binds, as it does a large adsorbed molecule, far too high. The methods' agreement is therefore also counted without it. A value “on a cluster” is a hybrid's on the slab, corrected to the named method on a cluster that is cut from it, and so isn't independent of that hybrid's."}], "members": [{"member": "HBr", "note": "Its own record lists a doubt.", "r²SCAN+rVV10": 3.04, "HSE06-D3(BJ)": 2.97, "rev-vdW-DF2": 3.02, "RPBE": 4.13}, {"member": "HCl", "note": "Its own record lists a doubt.", "r²SCAN+rVV10": 2.76, "HSE06-D3(BJ)": 2.75, "rev-vdW-DF2": 2.78, "RPBE": 3.86, "ωB97M-V on a cluster": 2.83}, {"member": "HF", "note": "Its own record lists a doubt. It's to the lowest product found, which is at another bond or site than the path. The path's own is +1.53 eV in r²SCAN+rVV10.", "r²SCAN+rVV10": 1.33, "HSE06-D3(BJ)": 1.56, "rev-vdW-DF2": 1.5, "RPBE": 2.24}, {"member": "H₂O", "note": "Its own record lists a doubt. Its path starts after some of the surface's atoms have changed their bonds, whose barrier wasn't calculated. It's to the lowest product found, which is at another bond or site than the path. The path's own is +1.80 eV in r²SCAN+rVV10.", "r²SCAN+rVV10": 1.67, "HSE06-D3(BJ)": 1.81, "rev-vdW-DF2": 1.77, "RPBE": 2.71}], "agreement": {"margin": 0.03, "all methods but RPBE and ωB97M-V on a cluster": {"on_each_member's_sign": {"agree": 4, "disagree": 0}, "on_each_pair's_order": {"agree": 6, "disagree": 0}}, "all methods": {"on_each_member's_sign": {"agree": 4, "disagree": 0}, "on_each_pair's_order": {"agree": 6, "disagree": 0}}, "HSE06-D3(BJ) against r²SCAN+rVV10": {"on_each_member's_sign": {"agree": 4, "disagree": 0}, "on_each_pair's_order": {"agree": 6, "disagree": 0}, "mean_difference": 0.0725, "mean_absolute_difference_as_percent_of_the_mean_size": 5.1, "mean_absolute_difference_in_changes_between_members_as_percent_of_their_mean_size": 16.9}, "rev-vdW-DF2 against r²SCAN+rVV10": {"on_each_member's_sign": {"agree": 4, "disagree": 0}, "on_each_pair's_order": {"agree": 6, "disagree": 0}, "mean_difference": 0.0675, "mean_absolute_difference_as_percent_of_the_mean_size": 3.5, "mean_absolute_difference_in_changes_between_members_as_percent_of_their_mean_size": 10.5}, "RPBE against r²SCAN+rVV10": {"on_each_member's_sign": {"agree": 4, "disagree": 0}, "on_each_pair's_order": {"agree": 6, "disagree": 0}, "mean_difference": 1.04, "mean_absolute_difference_as_percent_of_the_mean_size": 47.0, "mean_absolute_difference_in_changes_between_members_as_percent_of_their_mean_size": 10.0}}}]}